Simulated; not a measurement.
{"fragment": "SiH2SiH2", "formula": "Si2H4", "face": "C54-TiSi₂(131)", "about": "Part of a network of reactions for the thermal atomic layer deposition of TiSi2 on itself. The slab was cut from the crystal at rev-vdW-DF2's lattice (a = 4.805, b = 8.267, c = 8.541 Å), and is 7.5 Å thick, with its lowest 50% of atoms held and Si and Ti outermost. In rev-vdW-DF2 its surface energy is 10% above that of the lowest face that was tried, (111), at chemical potentials midway between those of the film's equilibria with its two neighbouring solids. In rev-vdW-DF2's tests of this slab with Cl, CO and an adatom, a finer k-mesh than the energies' moved an energy of adsorption by up to 0.01 eV (0.8%), a wider cell (where the site was the same) by 0.008 eV (0.5%), and more held layers by 0.01 eV (0.7%), where the percentages are of those energies' mean size. By rev-vdW-DF2's static energies this ending would take up more Si even at the film's Si-poor limit, so a lone fragment here binds to a face that would probably be partly covered. The film is taken to be this form of the crystal, though it may grow in another, or be amorphous.", "method": "Plane-wave PAW DFT. rev-vdW-DF2 made the structures and vibrations, from starts that learned potentials proposed, and r²SCAN+rVV10, optB88-vdW and RPBE are single points on those structures. optB88-vdW is close kin to rev-vdW-DF2, so their agreement shows little, and RPBE has no dispersion, so it binds large fragments too weakly. A star marks what is adsorbed. Each fragment is alone in its cell on a clean face, where a film that grows is crowded and rough. Energies are electronic, with no zero-point energy unless they say so. The slab is Ti24Si48, with its lowest 36 atoms held, in a cell of 1.11 nm² by 25 Å, with a dipole correction. Its k-mesh is 2×2 shifted for structures and 3×3 shifted for energies, which are extrapolated from a Gaussian smearing of 0.2 eV. Each energy had a search for lower electronic states. rev-vdW-DF2's also tested for a magnet, and the other methods have spin only where it found one. Free molecules and solids were relaxed in rev-vdW-DF2 too, in cells and meshes of their own, and each method has one cutoff for them and the slab. Atoms count as bonded within 1.22 times the sum of their covalent radii plus 0.1 Å, and hollows of different stacking aren't told apart. Wavenumbers are with the slab held still, so by the reduced mass the stretch of a bond to one of its atoms is too low, by up to about half where that atom is much the lighter.", "search": "The learned potential PET-MAD relaxed 40 starts, which were made by docking it at random sites. It then tried 16 changes to the lowest. Another learned potential relaxed 96 more starts. DFT relaxed 5 of the proposed structures.", "known_errors": ["Against 9 binding energies of H, O and small molecules on Ru, Rh and Ir, derived from measurements, the mean absolute error was 0.33 eV (29% of the mean size) in rev-vdW-DF2, 0.49 (43%) in r²SCAN+rVV10, 0.33 (29%) in optB88-vdW and 0.29 (25%) in RPBE. In rev-vdW-DF2, all of them were too strong. RPBE's error is mostly that of NH₃ and two alkanes, which it binds too weakly or not at all. In rev-vdW-DF2, 7 differences between them of over 0.2 eV (0.61 on average) were 25% off, and 100% had the right sign. So rev-vdW-DF2 missed our pass mark (0.2 eV and 25%, with differences under 50% off and 85% right in sign). Trends between faces are barely tested. No measured case had a halogen, a precursor or a large ligand, or was on Mo or a compound.", "A random 75 early fragments were searched again, about three times as hard and from another seed. In rev-vdW-DF2 that found a state over 0.1 eV lower (3% of a mean formation energy) in 6 of them, by at most 0.8 eV. The larger ones among them had had about 50 to 65 starts on PET-MAD, where later ones have 112."], "first_starts_that_became_something_else_on_PET-MAD": {"SiH2SiH* + H*": 1, "2 SiH2*": 1}, "formation_energy_eV": {"reaction": "2 SiH4(g) → SiH2SiH2* + 2 H2(g)", "rev-vdW-DF2": -1.6, "r²SCAN+rVV10": -1.7, "optB88-vdW": -1.41, "RPBE": -0.79, "range": "0.91 eV, 66% of their mean size (0.29 eV without RPBE)", "signs": "agree"}, "in_rev-vdW-DF2": {"bonded": "Si to 1 Si and 1 Ti; Si to 1 Si and 2 Ti; H to 1 Ti", "bonds_to_the_slab_Å": {"Si1–Si(s)": [2.37], "Si1–Ti(s)": [2.71], "Si4–Si(s)": [2.35], "Si4–Ti(s)": [2.59, 2.71], "H5–Ti(s)": [1.94]}, "own_bonds_Å": {"Si1–H2": 1.51, "Si1–H3": 1.5, "Si1–Si4": 2.49, "Si4–H5": 1.61, "Si4–H6": 1.5}, "bader_charge_e": -0.5, "bader_charges_e": {"Si1": 1.15, "H2": -0.63, "H3": -0.64, "Si4": 0.89, "H5": -0.66, "H6": -0.61}, "work_function_eV": {"clean": 4.38, "with_it": 4.42}, "d_band_centre_of_the_bonded_atoms_when_clean_eV": 1.09, "largest_move_of_a_slab_atom_Å": 0.23, "wavenumbers_cm-1": "108 159 171 255 303 311 417 435 452 526 578 662 894 1231 1521 2050 2100 2124", "poses_and_their_eV_above_it_on_the_structures_mesh": [["Si to 1 Si and 1 Ti; Si to 1 Si and 2 Ti; H to 1 Ti", 0.0], ["Si to 1 Si and 1 Ti (×2); H to 1 Ti (×2)", 0.01], ["Si to 1 Si and 2 Ti; H to 1 Ti; Si to 1 Si and 1 Ti", 0.04]], "structure_Å": "Si1 0.00 0.00 1.85; H2 1.26 -0.06 2.68; H3 -1.14 -0.31 2.77; Si4 0.17 2.48 1.68; H5 -0.84 3.72 1.84; H6 0.86 2.66 2.99; Ti(s) -0.08 1.22 -0.57; Si(s) 0.51 -1.37 -0.01; Ti(s) -1.03 4.21 -0.03; Si(s) 1.58 3.15 -0.09"}, "doubts": ["Some of these results are doubtful; see the notes after them."], "notes_on_the_results": {"doubts": ["In DFT 2 of its 5 starts didn't stay whole, and the lowest of those became 2 SiH2*, so this minimum may be a high and short-lived one, whose energy is no guide to how strongly the face binds it."]}, "run_times": ["a search for a fragment's poses with the learned potential PET-MAD (78 atoms): 102 s on 16 vCPUs (AMD EPYC).", "relaxations with a learned potential, and not DFT (78 atoms): 18 s on one shared H100.", "rev-vdW-DF2 relaxation of a slab, 6 runs (72 to 78 atoms): 31 to 277 s each on 16 vCPUs (AMD EPYC, Intel Xeon).", "rev-vdW-DF2 single point on a slab, with a search for lower electronic states, 4 runs (72 to 78 atoms): 14 to 457 s each on 16 vCPUs (AMD EPYC, Intel Xeon).", "r²SCAN+rVV10 single point on a slab, with a search for lower electronic states, 2 runs (72 to 78 atoms): 104 to 197 s each on 16 vCPUs (AMD EPYC, Intel Xeon).", "optB88-vdW single point on a slab, with a search for lower electronic states, 2 runs (72 to 78 atoms): 31 to 63 s each on 16 vCPUs (AMD EPYC).", "RPBE single point on a slab, with a search for lower electronic states, 2 runs (72 to 78 atoms): 40 to 45 s each on 16 vCPUs (Intel Xeon).", "rev-vdW-DF2 force constants of an adsorbate by finite differences in the DFT code (78 atoms): 562 s on 16 vCPUs (Intel Xeon)."]}